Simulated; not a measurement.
{"formula": "LaPd2Ge2", "space_group": "I4/mmm", "property": "relaxed structure and formation energy", "method": {"name": "r²SCAN", "program": "dft", "known_error": "On alloys and other crystals with few anions or none in our tests, it missed measured formation enthalpies by 0.05 eV per atom and volumes by 1.5% on average."}, "notes": ["A learned potential took the relaxation's first steps, and DFT finished it. No distortion of lower symmetry was looked for, except any that an order of spins or orbitals brings, so the crystal may be unstable against one.", "The hull is built from a list of measured and predicted phases of these elements, in the same method. Most of those were relaxed by a learned potential and then loosely by DFT, which in a few left the potential's cell as it was.", "In our tests the cohesive energies of 22 transition metals missed by 0.4 eV per atom on average, and a compound carries its elements' errors in proportion.", "The states at the Fermi level are averaged over about 0.1 eV."], "values": {"formation_energy_eV_per_atom": -0.886, "energy_above_hull_meV_per_atom": 0, "cohesive_energy_eV_per_atom": 4.86, "band_gap_eV": 0.0, "states_at_fermi_level_per_eV_per_atom": 0.52, "unenhanced_sommerfeld_coefficient_mJ_per_K2_per_mol_of_atoms": 1.22, "density_g_per_cm3": 8.48, "volume_Å3_per_atom": 19.46, "magnetic_order": "none", "dimensions_of_bonding": 3, "is_polar": false, "nearest_neighbours_Å": {"Ge–Ge": 2.51, "Pd–Ge": 2.54, "La–Ge": 3.35}, "neighbours": {"La": "8 Ge at 3.35 Å and 8 Pd at 3.35 Å [2 more Ge at 3.80 Å]", "Pd": "4 Ge at 2.54 Å, 4 Pd at 3.10 Å and 4 La at 3.35 Å", "Ge": "1 Ge at 2.51 Å, 4 Pd at 2.54 Å and 4 La at 3.35 Å [1 more La at 3.80 Å]"}, "lowest_mixture_of_other_formulas": [{"formula": "LaPd3Ge2", "space_group": "C2/m", "share_of_atoms": 0.4, "formation_energy_eV_per_atom": -0.835, "structure_is_from": "Alexandria"}, {"formula": "La2Pd3Ge5", "space_group": "Ibam", "share_of_atoms": 0.333, "formation_energy_eV_per_atom": -0.821, "structure_is_by_analogy": true}, {"formula": "La2Pd3Ge3", "space_group": "Pmmn", "share_of_atoms": 0.267, "formation_energy_eV_per_atom": -0.944, "structure_is_by_analogy": true}], "energy_above_that_mixture_meV_per_atom": -26}, "measured": ["The measured Debye temperature is 291 K, from the low-temperature heat capacity, on a polycrystal (Kasahara et al., arXiv:0708.0129, 2007).", "The measured electron–phonon coupling is 0.45, from the critical temperature with μ* = 0.13, by McMillan's formula, on a polycrystal (Kasahara et al., arXiv:0708.0129, 2007).", "The measured superconducting critical temperature is 1.1 K, at the onset of the transition, from the heat capacity, on a polycrystal (Kasahara et al., arXiv:0708.0129, 2007).", "The measured Sommerfeld coefficient is 8.26 mJ/K² per mole of formula units, below 5 K, by relaxation calorimetry, on a polycrystal (Kasahara et al., arXiv:0708.0129, 2007).", "Measured: Sommerfeld coefficient 1.65 mJ/(K² mol of atoms) (below 5 K, by relaxation calorimetry, on a polycrystal)."], "structure": {"cell": {"a": 4.386, "c": 10.114}, "sites": [["La", "2a", 0, 0, 0], ["Pd", "4d", 0, 0.5, 0.25], ["Ge", "4e", 0, 0, 0.3758]], "relaxed_in": "r²SCAN", "before_relaxation": {"source": "a calculated one from the Materials Project", "space_group": "I4/mmm", "cell": {"a": 4.39, "c": 10.104}, "sites": [["La", "2a", 0, 0, 0], ["Pd", "4d", 0, 0.5, 0.25], ["Ge", "4e", 0, 0, 0.3759]]}}, "notes_on_the_results": {"notes": ["The formation energy is relative to double hcp La, fcc Pd (ferromagnetic in r²SCAN, unlike the real metal; the moments lower it by about 10 meV per atom) and diamond Ge.", "Learned potentials relaxed some other structures of this formula and put them higher, and DFT didn't calculate them, so one may still be lower. The nearest are in space groups P4/nmm and P2_1/m, and are estimated to lie about 5 and 5 meV per atom higher.", "The relaxed crystal is itself among the listed phases, one from the Materials Project, and the Materials Project or the COD lists a sample in its space group.", "No lower state came from starting with parallel spins."]}, "run_times": {"relaxation_and_ground_state": ["The learned potential PET-MAD, first guess at the structure, which DFT may not use (5 atoms): 7 s on 4 vCPUs (AMD EPYC).", "r²SCAN single point, 5 runs (5 atoms): from 5 s (864 k-points) to 24 s (400 k-points, spin-polarised, light settings) on 4 vCPUs, summing to 73 s.", "r²SCAN relaxation (5 atoms, 400 k-points, 6 steps): 20 s on 4 vCPUs (Intel Xeon 6975P-C).", "r²SCAN single point with band energies (5 atoms, 512 k-points, bands at 199 k-points): 16 s on 4 vCPUs (Intel Xeon 6975P-C).", "Together these used 7.7 vCPU-minutes."]}}